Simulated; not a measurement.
{"property": "XPS core-level shifts at a defect", "host": "hafnon, HfSiO₄", "formula": "HfSiO4", "space_group": "I4_1/amd", "defect": "Si on a site of Hf", "symbol": "Si_Hf(0)", "charge": 0, "series": ["Core-level shifts of the host's atoms around native defects in hafnon, HfSiO₄"], "method": "Every value is calculated by DFT, and not measured, in the plane-wave PAW program VASP 6.6.1. The cell has 180 sites, on a lattice from r²SCAN in our DFT code, with one mean-value k-point, a cutoff of 410 eV and the PAW files Hf_sv_GW, O and Si_GW. The start is the lowest state of this charge in an earlier search of many sites, shapes and spins, in r²SCAN and HSE06. Its relaxation is in the meta-GGA r²SCAN, as a closed shell. That state's bonds, charges and core levels are used to choose at most three atoms, within 5.5 Å of the defect. On that structure, r²SCAN, the screened hybrid HSE06 and the GGA PBEsol give each one's binding energy as the difference of two total energies (ΔSCF), without and with a whole core hole. Its electron leaves the cell, the valence electrons relax, and the atoms and the other core electrons are held. The hole has no spin, and there is no spin–orbit coupling. Such an energy holds a constant of the PAW file, so only its shift is given, from a reference in the same supercell. Our own code aligns each cell with the perfect one by its far atoms' core levels, and takes out the potential of a charged defect's images, as Kumagai and Oba's point charges (Phys. Rev. B 89, 195205) in the crystal's calculated static permittivity. Bader charges are from critic2, with the smooth valence density summed in the whole density's basins, so they can differ from all-electron ones. The warm-ups start from neutral atoms' density, which in a charged cell draws a harmless warning from VASP's mixer (BRMIX).", "definitions": "A positive shift is to a higher binding energy. It's that between two peaks of one sample, with one Fermi level, in the limit of few defects. A defect that moves the Fermi level also moves all the peaks together, which isn't counted. A charged defect's own potential is counted, with no screening by free carriers or by a nearby defect of the other sign. The initial-state part is from the Kohn–Sham core level in the ground state, and the screening part is the rest, which is negative where the electrons screen the hole better than at the reference. The final state is the one that an SCF with a closed shell reached, and there are no satellites, widths or intensities. Few atoms lie beside a dilute defect, so a shift doesn't show that its peak could be seen. A small v is a vacancy.", "lab_check": "This method missed its lab check, whose mark was a mean miss of 25%. On 36 shifts of a host's atom with one or two known bonds changed, r²SCAN's mean miss was 0.63 eV, or 56% of the measured shifts' mean size (59% in HSE06 and 52% in PBEsol). Of the 34 that were measured at 0.3 eV or more, it gave 33 the right sign and 1 almost no shift, but it gave the smaller shift of Si–H in silicon the wrong sign. All are lines of O, C, Si, Ge or As, so no metal's line was checked, and none was measured at a lone defect in a bulk crystal. They are of the same bond at a surface, at an interface or in a film, where its strain, screening and charge differ. Our shift was too large in 13 of the 14 where our defect was charged (mostly O–H), and too small in 15 of the 22 where it was neutral. On 6 shifts between two forms of a guest, mostly in heavily doped or implanted samples, r²SCAN's mean miss was 2.55 eV (89%), with every sign right. Most of that miss is from two shifts in SiO₂ between forms of opposite charge, which it made about 2.5 times too large.", "known_error": "In our tests in r²SCAN, a cell about twice as large moved 35 shifts at 16 charged defects by a mean 0.02 eV (1.5% of their mean size) and at most 0.08, and 12 shifts at 6 neutral ones by a mean 0.04 eV (6%) and at most 0.15, at a deep defect in silicon. A cutoff of 600 eV with harder PAW files for the light elements moved 20 shifts by a mean 0.01 eV (0.7%). Like atoms' core levels in the perfect cells differ by up to 0.04 eV, and mostly by under 0.01, so a shift of under 0.1 eV means little. Searching 61 defects again, with three times the random moves, found a lower state at 7 of their 183 stable charges (4%).", "notes": ["In our tests on a few gas molecules, the frozen core of this PAW file for Si made Si 2p shifts about 10% larger than all-electron ΔSCF's in PySCF with bonds to F or Cl, and about 20% with bonds to O."], "lines": [{"line": "Si 2p", "atom": "Si1", "which": "part of the defect itself, on no site of Si's own or sharing one", "neighbours_in_r²SCAN": "5 O at 1.77 to 1.89 Å and 1 Si at 2.57 Å", "Bader_charge_in_r²SCAN_e": 3.19, "against": "the line of Si in the perfect crystal", "shift_eV": {"r²SCAN": 2.48, "HSE06": 2.59, "PBEsol": 2.3}, "agreement_between_methods": "The three methods agree on the sign. They span 0.29 eV, or 12% of their mean size.", "parts_in_r²SCAN_eV": {"initial_state": 2.86, "screening": -0.38}, "alignment_and_images_included_in_r²SCAN_eV": -0.05, "reference_sites_in_r²SCAN": [{"neighbours": "4 O at 1.62 Å", "Bader_charge_e": 3.19}]}, {"line": "O 1s", "atom": "O2", "which": "the O whose bonds the defect changes most, or one of several such, which is on or near a site of its own, 1.8 Å from the nearest part of the defect", "neighbours_in_r²SCAN": "2 Si at 1.65 to 1.77 Å and 1 Hf at 2.16 Å", "Bader_charge_in_r²SCAN_e": -1.57, "against": "the line of O in the perfect crystal", "shift_eV": {"r²SCAN": 1.24, "HSE06": 1.25, "PBEsol": 1.18}, "agreement_between_methods": "The three methods agree on the sign. They span 0.07 eV, or 6% of their mean size.", "parts_in_r²SCAN_eV": {"initial_state": 0.95, "screening": 0.29}, "alignment_and_images_included_in_r²SCAN_eV": -0.05, "reference_sites_in_r²SCAN": [{"neighbours": "1 Si at 1.62 Å and 2 Hf at 2.12 to 2.26 Å", "Bader_charge_e": -1.48}]}, {"line": "O 1s", "atom": "O10", "which": "of the O at and around the defect, the one with the largest negative initial-state shift, which is on or near a site of its own, 3.0 Å from the nearest part of the defect", "neighbours_in_r²SCAN": "1 Si at 1.59 Å and 1 Hf at 1.99 Å", "Bader_charge_in_r²SCAN_e": -1.47, "against": "the line of O in the perfect crystal", "shift_eV": {"r²SCAN": -0.92, "HSE06": -0.97, "PBEsol": -0.89}, "agreement_between_methods": "The three methods agree on the sign. They span 0.08 eV, or 9% of their mean size.", "parts_in_r²SCAN_eV": {"initial_state": -0.94, "screening": 0.02}, "alignment_and_images_included_in_r²SCAN_eV": -0.05, "reference_sites_in_r²SCAN": [{"neighbours": "1 Si at 1.62 Å and 2 Hf at 2.12 to 2.26 Å", "Bader_charge_e": -1.48}]}], "structure_in_r²SCAN": {"shape": "One Si lies 0.59 Å from an 8-fold site of Hf, with 5 O at 1.77 to 1.89 Å and 1 Si at 2.57 Å.", "largest_force_eV_per_Å": 0.03, "triplet_above_the_closed_shell_at_this_structure_and_k_point_eV": 5.25, "nearest_and_most_shifted_atoms": {"columns": "atom, x, y and z (Å from the defect's middle), Bader charge (e), and initial-state shift (eV; Hf 4f, O 1s and Si 2p) from its own site in the perfect crystal, or for one of the defect's own atoms from its reference", "rows": ["Si1 0.000 0.000 0.000 +3.19 +2.86", "O2 0.998 0.002 -1.458 -1.57 +0.95", "O3 -0.165 -1.769 0.075 -1.58 +0.63", "O4 -0.163 1.771 0.075 -1.58 +0.63", "O5 1.596 0.002 0.871 -1.57 +0.71", "O6 -1.327 0.000 -1.351 -1.55 +0.62", "O7 -2.218 0.000 0.899 -1.48 -0.50", "Si8 -0.231 0.002 -2.560 +3.18 +0.45", "O9 -0.226 -1.305 2.649 -1.47 -0.93", "O10 -0.231 1.307 2.650 -1.47 -0.94", "Si11 -0.221 -3.100 -0.939 +3.18 +0.34", "Si12 -0.214 3.102 -0.937 +3.18 +0.33", "Hf13 3.110 0.008 -0.991 +2.72 +0.12", "Si14 2.846 0.005 1.990 +3.18 +0.53", "Si15 -0.244 0.000 3.558 +3.19 -0.64", "Hf16 -3.470 -0.004 -0.911 +2.73 -0.01"]}, "primitive_cell_Å": ["3.2906 3.2906 2.9854", "-3.2906 -3.2906 2.9854", "3.2906 -3.2906 -2.9854"], "supercell_matrix": [[3, 1, 1], [-1, 0, 2], [-2, -3, -2]], "nearest_image_Å": 13.7}, "run_times": ["r²SCAN relaxation in VASP, with core levels and a triplet's single point (180 atoms): 2,743 s on 16 vCPUs (Intel Xeon).", "r²SCAN relaxation of the perfect cell in VASP, with core levels (180 atoms): 632 s on 16 vCPUs (AMD EPYC).", "r²SCAN single point in VASP, and its Bader charges in critic2, 2 runs (180 atoms): 389 to 519 s each on 16 vCPUs (AMD EPYC, Intel Xeon).", "r²SCAN single points without a core hole and with each, in VASP, from a semilocal warm-up, 3 runs (180 atoms): 957 to 1,367 s each on 16 vCPUs (AMD EPYC).", "HSE06 single point without a core hole, in VASP, from a semilocal warm-up, 2 runs (180 atoms): 2,858 to 3,266 s each on 16 vCPUs (AMD EPYC).", "HSE06 single point with a core hole, in VASP, from a semilocal warm-up, 5 runs (180 atoms): 2,060 to 3,177 s each on 16 vCPUs (AMD EPYC).", "PBEsol single points without a core hole and with each, in VASP, from a semilocal warm-up, 3 runs (180 atoms): 499 to 1,127 s each on 16 vCPUs (AMD EPYC).", "PBEsol single point without a core hole, in VASP, from a semilocal warm-up (180 atoms): 259 s on 16 vCPUs (AMD EPYC)."]}